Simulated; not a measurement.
{"formula": "LaAlO3", "space_group": "R-3c", "property": "core-level binding energy in X-ray photoemission", "of": {"line": "La 3d5/2"}, "method": {"name": "HSE06 without the valence electrons' spin–orbit coupling, with a core electron taken out of one atom in a supercell of 80 atoms, and the valence electrons relaxed (ΔSCF)", "program": "dft", "known_error": "In our tests without moments, this calculation in HSE06 put 15 measured lines of elements past Ti too low by 0.4 to 2.8 eV, so only differences between one element's crystals should be set against measurements."}, "notes": ["The hole leaves the supercell charged. The DFT code adds 0.49 eV for its periodic images, with the electrons' permittivity of 4.4 that it gives in r²SCAN.", "Counted from the valence band's top, an energy tells as much of that top as of the atom's charge, and a spectrum that is counted from the Fermi level would lie higher.", "A real line of La is often split, since a hole can change the filling of the f shell or couple to it, and this gives only one energy for it.", "The energies are the calculation's own, with no measured line to set their scale. In the supercell, the DFT code's search for a lower state of the electrons was off. Satellites, vibrations and surfaces are left out.", "The remaining notes are on the crystal's structure and ground state.", "The gap in r²SCAN is typically 20 to 30% too narrow, by our tests."], "structure": {"cell": {"a": 5.368, "c": 13.11}, "sites": [["La", "6a", 0, 0, 0.25], ["Al", "6b", 0, 0, 0], ["O", "18e", 0.4704, 0, 0.25]], "relaxed_in": "r²SCAN", "starting_structure": "a measured one from the Crystallography Open Database"}, "values": {"binding_energy_from_the_valence_band_top_eV": 827.34, "counted_from": "the valence band's top"}, "ground_state": {"method": "r²SCAN", "program": "dft", "energy_above_hull_meV_per_atom": 0, "magnetic_order": "none"}, "notes_on_the_results": {"notes": ["The same calculation in plain r²SCAN gives 829.59 eV. Part of that difference is the core's own, and alike in all of the element's crystals."]}, "run_times": {"this_property": ["HSE06 single point (10 atoms, 72 k-points): 8 s on 16 vCPUs (AMD EPYC).", "r²SCAN DFPT permittivity and Born charges with their ground state (10 atoms, 108 k-points, 108-point k-mesh for the density and further k-points of its own for the field's response): 36 s on 4 vCPUs (Intel Xeon).", "pydefect, image-charge correction: 2 s on 4 vCPUs (AMD EPYC).", "HSE06 ΔSCF core-level binding energy from a ground state and a spin-polarised core-hole run (80 atoms, 9 k-points): 31 min on 16 vCPUs (AMD EPYC).", "r²SCAN single point (10 atoms, 72 k-points): 4 s on 4 vCPUs (AMD EPYC).", "r²SCAN ΔSCF core-level binding energy from a ground state and a spin-polarised core-hole run (80 atoms, 9 k-points): 59 s on 16 vCPUs (AMD EPYC).", "Together these used 8.6 vCPU-hours."]}}